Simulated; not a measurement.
{"formula": "Mg2C3", "space_group": "Pnnm", "property": "core-level shift in X-ray photoemission", "of": {"line": "Mg 2p", "reference": "magnesium, in space group 194"}, "method": {"name": "r²SCAN without spin–orbit coupling, with a core electron taken out of one atom in a supercell of 80 atoms, and the valence electrons relaxed (ΔSCF). Our own script subtracts the reference crystal's result", "program": "VASP 6.6.1, with our DFT code and pydefect 0.10.1 for a charged supercell's images", "known_error": "In our tests on 31 lines of mostly covalent crystals with a gap and no oxygen or halogen, it missed the measured shifts by 0.3 eV on average, usually too high, and by about 0.9 in diamond, AlN and ZnS, while in ionic oxides most shifts were about 1 eV too high."}, "notes": ["The hole leaves the supercell charged. The screening part includes a correction of +0.41 eV for its periodic images, with the electrons' permittivity of 3.6 to 7.0 that our DFT code gives in r²SCAN.", "Counted from the valence band's top, as the known error's measurements of such crystals are too, a shift tells as much of that top as of the atom's charge. Counted from the Fermi level, as most spectra are, the line would lie higher by up to that top's real distance from the conduction band. The top is r²SCAN's, whose error differs between kinds of state, so a small shift between two crystals with unlike tops may be the functional's.", "A positive shift is a higher binding energy than the reference's. The initial-state part is from the level's depth in the ground state, and the screening part is positive where the hole is screened less well than in the reference. Satellites, vibrations and surfaces are left out.", "The level's depth is from the crystal's own cell, and the screening part from two runs of the supercell with the same settings, with the hole and without. There the hole's atom is a species of its own, and the others may have softer PAW files.", "The reference was calculated at its measured structure.", "The remaining notes are on the crystal's structure and ground state.", "The gap in r²SCAN is typically 20 to 30% too narrow, by our tests."], "structure": {"cell": {"a": 5.264, "b": 6.401, "c": 3.718}, "sites": [["Mg", "4g", 0.3917, 0.2089, 0], ["C", "2a", 0, 0, 0], ["C", "4g", 0.207, 0.8827, 0]], "relaxed_in": "r²SCAN", "starting_structure": "a calculated one from the Materials Project"}, "values": {"binding_energy_from_the_valence_band_top_eV": 49.68, "binding_energy_shift_eV": 0.18, "initial_state_part_eV": -1.22, "screening_part_eV": 1.41, "counted_from": "the valence band's top", "reference_counted_from": "the Fermi level"}, "ground_state": {"method": "r²SCAN", "program": "our DFT code", "energy_above_hull_meV_per_atom": 59, "magnetic_order": "none"}, "run_times": {"this_property": ["Our DFT code, r²SCAN DFPT permittivity and Born charges with their ground state (10 atoms, 144 k-points, further k-points of its own for the field's response): 6 s on 16 vCPUs (AMD EPYC).", "pydefect, image-charge correction: 2 s on 4 vCPUs (Intel Xeon).", "Its runs, timed or not, include those on its reference."]}}